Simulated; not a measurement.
{"material": "amorphous Al₇₄Si₂₁Sc₅ oxynitride with 14% N", "family": "amorphous high-κ oxides", "design": {"base": "Al", "second": "Sc", "second_percent": 5, "third": "Si", "third_percent": 21, "fourth": null, "fourth_percent": 0, "nitrogen": 14}, "nominal_atomic_percent": {"Al": 29.6, "N": 8.4, "O": 51.6, "Sc": 2.0, "Si": 8.4}, "method": "One cell of this glass, which learned potentials quenched from the melt and DFT then relaxed. One cell's values scatter about the glass's. Springs kept the hot anions from pairing. So fast a quench leaves more disorder than a real glass has, and the composition may really crystallise or unmix. VASP then calculated the cells in r²SCAN+rVV10 at one k-point, without spin. A cell counts as relaxed if no force is over 0.15 eV/Å. A learned potential proposes how the ions follow a strain or a field, and directions in which it slides are pinned. That can leave one cell's modulus a fifth too high. The moduli are Voigt's averages, an upper bound. Neighbours are counted within 1.32 times the cation's usual distance to its three nearest anions, and their means are over the cations. The mean bond length averages each kind of bond's median. The formation energy is from the elements' crystals and molecules, whose runs had their own cutoff and k-meshes, with no correction. The electrons' responses are plain r²SCAN's. The spectrum is of independent electrons on a finer mesh, with the empty bands raised by HSE06's shift. Tauc's line is fitted where α is 30,000 to 200,000 per cm, and no gap is given where it ends well below the cells' lowest transitions. The index is at 633 nm, from ε∞ in a finite field, with that spectrum's dispersion.", "check_against_measurements": {"summary": "Against measurements on dense films and bulk glasses of oxides and oxynitrides, this method's mean error, and its root-mean-square error in a change, were: density 1% low and 5% (45 cases); Young's modulus 18% low and 21% (29 cases); index 1% high and 3% (34 cases); dielectric constant κ 3% low and 37% (76 cases); Tauc gap 13% low and 23% (31 cases, and 1 with no value). Over amorphous materials of all sorts, they were 1% high and 2% for 50 bond lengths, and 1% high and 13% for 53 coordination numbers. No formation energy or thermal conductivity was compared.", "properties": {"density": {"bar": "met", "least_change_taken_as_resolved": "12%"}, "Young's modulus": {"bar": "missed, with an error in a change of 21% (23% among films), against a bar of 11% and 64% for predicting no change", "least_change_taken_as_resolved": "26%"}, "refractive index": {"bar": "missed, with an error in a change of 4.1% among films, against a bar of 3.5% and 19% for predicting no change", "least_change_taken_as_resolved": "7%"}, "dielectric constant κ": {"bar": "missed, with an error in a change of 37% (45% among films), against a bar of 15% and 90% for predicting no change", "least_change_taken_as_resolved": "57%"}, "Tauc gap": {"bar": "missed, with an error in a change of 23%, against a bar of 9% and 39% for predicting no change", "least_change_taken_as_resolved": "26%"}, "mean bond length": {"bar": "missed, with an error in a change of 2.7% among films, against a bar of 2% and 22% for predicting no change", "least_change_taken_as_resolved": "4%"}, "mean coordination number": {"bar": "missed, with an error in a change of 13% (15% among films), against a bar of 10% and 69% for predicting no change", "least_change_taken_as_resolved": "17%"}}}, "atoms_in_the_cell": {"Al": 30, "N": 8, "O": 52, "Sc": 2, "Si": 8}, "density_g_per_cm3": 2.886, "youngs_modulus_gpa": 131.508, "mean_coordination": 4.4, "mean_bond_length_angstrom": 1.807, "formation_energy_ev_per_atom": -2.871, "bulk_modulus_gpa": 106.875, "shear_modulus_gpa": 50.778, "failures": [], "structure_from_the_learned_potential": {"cubic_cell_side_angstrom": 10.6, "positions_angstrom": {"Al": [[6.639, 10.349, 6.233], [8.519, 5.417, 5.498], [9.707, 9.925, 6.51], [7.96, 0.629, 8.908], [3.553, 5.307, 2.835], [0.157, 1.705, 7.663], [6.379, 3.755, 4.615], [3.695, 5.427, 5.456], [2.001, 1.312, 0.669], [7.665, 5.883, 9.497], [0.61, 4.071, 1.073], [4.533, 7.871, 1.224], [6.924, 1.029, 3.176], [3.072, 9.477, 9.359], [4.239, 0.084, 2.553], [6.269, 5.394, 1.59], [5.923, 7.066, 7.087], [4.043, 2.472, 4.361], [5.389, 0.945, 0.386], [2.069, 3.906, 9.495], [7.047, 3.224, 9.961], [3.907, 3.073, 1.31], [4.959, 1.256, 7.973], [0.535, 6.251, 3.93], [9.204, 8.439, 9.357], [2.141, 0.39, 5.084], [6.06, 8.916, 9.071], [2.854, 6.346, 7.988], [1.495, 6.888, 1.443], [3.888, 9.196, 6.953]], "N": [[4.537, 6.552, 4.101], [2.147, 3.146, 0.525], [3.735, 1.142, 1.195], [7.693, 3.792, 5.807], [9.236, 6.691, 9.648], [0.055, 0.978, 1.037], [5.734, 8.909, 7.102], [1.811, 10.477, 10.112]], "O": [[6.718, 5.184, 3.409], [2.309, 5.791, 4.187], [9.959, 0.622, 8.926], [8.807, 9.436, 2.64], [3.289, 3.448, 3.057], [4.277, 6.427, 6.848], [7.595, 4.399, 8.543], [8.149, 1.788, 10.517], [4.55, 8.807, 10.247], [0.786, 7.28, 5.526], [3.696, 0.769, 4.035], [7.764, 9.428, 9.352], [0.505, 0.469, 6.421], [1.124, 10.558, 3.746], [7.002, 7.916, 3.725], [7.086, 2.16, 8.272], [9.658, 3.449, 1.33], [10.061, 9.21, 0.059], [6.036, 7.071, 1.314], [2.968, 8.162, 8.148], [4.709, 3.959, 5.222], [1.189, 7.198, 10.408], [1.559, 2.743, 8.114], [9.542, 5.688, 4.165], [3.201, 6.738, 1.699], [0.928, 6.419, 8.016], [0.842, 5.425, 2.12], [8.41, 1.587, 2.59], [4.708, 4.654, 1.59], [6.818, 6.367, 5.697], [0.993, 7.841, 2.856], [2.675, 2.109, 5.732], [2.575, 4.634, 6.646], [5.87, 0.325, 9.364], [10.091, 8.575, 7.667], [3.927, 8.989, 2.497], [3.664, 10.577, 8.059], [7.091, 10.37, 4.465], [6.481, 7.036, 8.789], [2.946, 9.368, 5.501], [7.235, 4.793, 0.279], [5.521, 1.03, 6.361], [0.461, 4.668, 9.926], [9.078, 8.933, 5.223], [5.532, 2.673, 0.11], [5.98, 0.213, 1.93], [3.081, 5.254, 9.271], [9.241, 6.202, 6.856], [5.878, 2.331, 3.719], [8.191, 0.085, 7.096], [4.078, 2.772, 7.999], [9.509, 2.842, 7.498]], "Sc": [[2.875, 8.0, 3.961], [0.083, 9.745, 2.398]], "Si": [[0.166, 10.582, 10.24], [2.821, 3.076, 7.043], [7.98, 3.289, 7.359], [9.214, 1.93, 1.258], [6.198, 6.611, 4.16], [8.076, 9.081, 3.984], [10.529, 7.133, 6.864], [0.217, 6.234, 9.551]]}}, "structure_relaxed_by_dft": {"cubic_cell_side_angstrom": 10.596, "positions_angstrom": {"Al": [[6.637, 10.347, 6.232], [8.507, 5.42, 5.488], [9.706, 9.927, 6.511], [7.956, 0.63, 8.906], [3.545, 5.302, 2.826], [0.165, 1.708, 7.665], [6.374, 3.744, 4.615], [3.693, 5.426, 5.447], [1.999, 1.312, 0.678], [7.648, 5.88, 9.501], [0.607, 4.07, 1.076], [4.538, 7.865, 1.225], [6.92, 1.017, 3.174], [3.068, 9.47, 9.366], [4.235, 0.076, 2.55], [6.274, 5.385, 1.591], [5.912, 7.067, 7.085], [4.039, 2.469, 4.354], [5.389, 0.94, 0.388], [2.071, 3.904, 9.497], [7.039, 3.22, 9.946], [3.919, 3.067, 1.301], [4.959, 1.257, 7.972], [0.536, 6.253, 3.919], [9.196, 8.439, 9.357], [2.147, 0.389, 5.079], [6.056, 8.921, 9.07], [2.847, 6.35, 7.985], [1.5, 6.884, 1.436], [3.882, 9.196, 6.959]], "N": [[4.531, 6.544, 4.088], [2.147, 3.146, 0.534], [3.733, 1.138, 1.191], [7.696, 3.791, 5.799], [9.226, 6.689, 9.654], [0.051, 0.994, 1.03], [5.731, 8.912, 7.101], [1.81, 10.449, 10.146]], "O": [[6.714, 5.173, 3.409], [2.306, 5.797, 4.185], [9.959, 0.625, 8.921], [8.812, 9.432, 2.64], [3.288, 3.449, 3.055], [4.262, 6.442, 6.835], [7.59, 4.405, 8.533], [8.145, 1.787, 10.515], [4.555, 8.805, 10.25], [0.79, 7.289, 5.517], [3.695, 0.764, 4.032], [7.758, 9.428, 9.349], [0.508, 0.47, 6.419], [1.143, 10.53, 3.734], [7.014, 7.901, 3.729], [7.093, 2.163, 8.274], [9.644, 3.463, 1.332], [10.039, 9.217, 0.069], [6.041, 7.064, 1.325], [2.958, 8.161, 8.152], [4.707, 3.952, 5.225], [1.183, 7.204, 10.401], [1.569, 2.739, 8.119], [9.534, 5.703, 4.157], [3.205, 6.728, 1.679], [0.923, 6.416, 8.009], [0.857, 5.422, 2.126], [8.405, 1.588, 2.595], [4.71, 4.653, 1.589], [6.805, 6.361, 5.697], [0.997, 7.84, 2.845], [2.675, 2.105, 5.728], [2.571, 4.634, 6.637], [5.868, 0.328, 9.358], [10.083, 8.574, 7.668], [3.925, 8.975, 2.502], [3.663, 10.574, 8.068], [7.087, 10.358, 4.464], [6.471, 7.035, 8.787], [2.948, 9.366, 5.507], [7.231, 4.779, 0.277], [5.524, 1.035, 6.359], [0.464, 4.669, 9.927], [9.082, 8.926, 5.227], [5.528, 2.669, 0.113], [5.979, 0.203, 1.928], [3.086, 5.247, 9.259], [9.232, 6.204, 6.842], [5.875, 2.325, 3.713], [8.186, 0.089, 7.09], [4.083, 2.773, 7.996], [9.518, 2.853, 7.505]], "Sc": [[2.861, 8.0, 3.969], [0.091, 9.738, 2.379]], "Si": [[0.166, 10.58, 10.24], [2.825, 3.078, 7.037], [7.985, 3.292, 7.353], [9.206, 1.939, 1.259], [6.192, 6.603, 4.153], [8.078, 9.072, 3.985], [10.523, 7.133, 6.855], [0.211, 6.232, 9.548]]}}, "run_times": ["melt and quench on the learned potential PET-MAD-S 1.6 (with VASP's single points, to correct its pressure), 6 runs (95 to 105 atoms): 3,509 to 6,999 s each on 4 vCPUs (AMD EPYC, Intel Xeon).", "r²SCAN+rVV10 relaxation in VASP, 6 runs (95 to 105 atoms): 156 to 307 s each on 16 vCPUs (AMD EPYC, Intel Xeon).", "r²SCAN response to a field in VASP, 4 runs (100 to 105 atoms): 523 to 1,271 s each on 16 vCPUs (AMD EPYC, Intel Xeon).", "r²SCAN+rVV10 force constants in VASP, 4 runs (100 to 105 atoms): 358 to 584 s each on 16 vCPUs (AMD EPYC, Intel Xeon).", "r²SCAN+rVV10 elastic constants in VASP, 6 runs (95 to 105 atoms): 557 to 1,010 s each on 16 vCPUs (AMD EPYC, Intel Xeon).", "HSE06 levels in VASP, 4 runs (100 to 105 atoms): 58 to 141 s each on 16 vCPUs (AMD EPYC, Intel Xeon).", "r²SCAN optical spectrum in VASP, 4 runs (100 to 105 atoms): 397 to 667 s each on 16 vCPUs (AMD EPYC)."]}